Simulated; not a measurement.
{"formula": "Y2MgRu3", "space_group": "P6_3/mmc", "property": "magnetic ground state among collinear orders", "method": {"name": "r²SCAN", "program": "dft", "known_error": "On metals with no moment on V to Ni or in an f shell in our tests, it told rightly whether a magnet has a net moment or is an antiferromagnet in 4 of 7, gave moments to 7 of 18 that have no magnetic order, and made weak magnets' moments several times too large. Its competing phases and elements may have used any of our builds. Put on one zero, their energies agreed within 0.13 meV per atom in nine of ten, but about one magnetic run in fifty ended in another state."}, "notes": ["The moments are spins alone, and a site's is that within a sphere whose radius is about 0.4 of its atom's shortest bond.", "The polarisation is averaged over about 0.1 eV.", "r²SCAN can give a metal moments that are too large, or that the real one lacks, and can choose the wrong order."], "caution": "Some of these results are doubtful; see the notes after them.", "values": {"magnetic_order": "ferromagnetic", "kind_of_order_is_decided_in_this_method": false, "net_moment_μB_per_formula_unit": 2.0, "magnetisation_T": 0.21, "site_moments_μB": {"Y": -0.13, "Ru": 0.83}, "spin_polarisation_at_fermi_level_percent": 11, "list_of_orders": [{"order": "parallel spins", "energy_meV_per_magnetic_atom": 0}, {"order": "spins opposed in none of the Ru–Ru pairs at 2.78 Å and half at 4.69 Å", "energy_meV_per_magnetic_atom": 1.7}, {"order": "spins opposed in none of the Ru–Ru pairs at 2.78 Å and 1/4 at 4.69 Å", "energy_meV_per_magnetic_atom": 4.1}, {"order": "spins opposed in 2/3 of the Ru–Ru pairs at 2.78 Å and half at 4.69 Å (0.6 μB on Ru)", "energy_meV_per_magnetic_atom": 41}]}, "structure": {"cell": {"a": 5.409, "c": 8.843}, "sites": [["Y", "4f", "1/3", "2/3", 0.071], ["Mg", "2a", 0, 0, 0], ["Ru", "6h", 0.8286, 0.6572, 0.25]], "relaxed_in": "r²SCAN", "starting_structure": "a calculated one from the Open Quantum Materials Database"}, "ground_state": {"method": "r²SCAN", "program": "dft", "energy_above_hull_meV_per_atom": 54}, "notes_on_the_results": {"notes": ["By their coarse meshes of k-points, the list's energies can be several meV off.", "The magnetic order is undecided, since the lowest states are too close to rank with confidence. One of them has opposed spins and no net moment, and the values are for another.", "This is the lowest state found from 15 collinear starts. The list's distances and energies, per Ru, are from rougher runs with fewer k-points, on the structure relaxed from parallel spins. With the two compared states relaxed and with the full k-points, the best other state lies 1.3 meV per Ru higher. The list leaves out further states, from +42 up.", "The ground state leaves out spin–orbit coupling, which is strong on Ru, and can change or remove the moments, and with them the order and any gap."]}}